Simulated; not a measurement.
{"formula": "Na2Mo2O7", "space_group": "Cmce", "property": "Bader charges", "method": {"name": "r²SCAN, with Bader's analysis of the density", "program": "our DFT code", "known_error": "In our tests on over 100 crystals, our DFT code's and VASP's mean charges of an element differed by 0.01 e in the median, and by about 0.3 e at most, in perchlorates, where our DFT code's match a calculation with all the electrons."}, "notes": ["Sites are numbered by element in the order of the structure's list, and are given only where an element's atoms differ by 0.05 e or more.", "A Bader charge is not an oxidation state: in a salt it's usually smaller, and in an alloy it also counts how the atoms share the space.", "Our own script averages the atoms' charges, and gives any maximum of the density on a bond between two like atoms of a non-metal or metalloid to those atoms.", "The remaining notes are on the crystal's structure and ground state.", "In a wide-gap oxide of Ti, V, Nb, Ta, Mo or W, the gap in r²SCAN is typically 0 to 15% below the measured edge of absorption, by our tests."], "caution": "The crystal's structure or ground state is in some doubt; see the notes after the results.", "values": {"mean_charges_e": {"Na": 0.9, "Mo": 2.76, "O": -1.05}, "charges_of_unlike_sites_e": {"Mo1": 2.81, "Mo2": 2.71, "O1": -1.11, "O2": -1.03, "O3": -1.09, "O4": -0.94, "O5": -1.11}, "mean_basin_volumes_Å3": {"Na": 8.7, "Mo": 10.2, "O": 16.9}}, "structure": {"cell": {"a": 7.178, "b": 11.849, "c": 14.745}, "sites": [["Na", "8d", 0.2475, 0, 0], ["Na", "8f", 0, 0.1775, 0.1552], ["Mo", "8e", 0.25, 0.416, 0.25], ["Mo", "8f", 0, 0.2473, 0.9159], ["O", "8f", 0, 0.1243, 0.7184], ["O", "8f", 0, 0.1233, 0.4714], ["O", "8f", 0, 0.1394, 0.9981], ["O", "16g", 0.2001, 0.0063, 0.1619], ["O", "16g", 0.2015, 0.2334, 0.8455]], "relaxed_in": "r²SCAN", "starting_structure": "a calculated one from the Materials Project"}, "ground_state": {"method": "r²SCAN", "program": "our DFT code", "energy_above_hull_meV_per_atom": 0, "magnetic_order": "none"}, "notes_on_the_results": {"notes": ["The remaining notes are on the crystal's structure and ground state.", "Learned potentials relaxed some other structures of this formula and put them higher, and DFT didn't calculate them, so one may still be lower."]}, "run_times": {"this_property": ["Our DFT code, r²SCAN single point with Bader charges (44 atoms, 64 k-points): 28 s on 16 vCPUs (AMD EPYC)."]}}